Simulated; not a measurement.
{"formula": "Ge7Si9", "space_group": "Pm", "property": "relaxed structure and formation energy", "method": {"name": "r²SCAN", "program": "dft", "known_error": "On alloys and other crystals with few anions or none in our tests, it missed measured formation enthalpies by 0.05 eV per atom and volumes by 1.5% on average. Its competing phases and elements may have used one too. Put on one zero, their energies agreed within 0.13 meV per atom in nine of ten, but about one magnetic run in fifty ended in another state."}, "notes": ["A learned potential took the relaxation's first steps, and DFT finished it. No distortion of lower symmetry was looked for, except any that an order of spins or orbitals brings, so the crystal may be unstable against one.", "The hull is built from a list of measured and predicted phases of these elements, in the same method. Most of those were relaxed by a learned potential and then loosely by DFT, which in a few left the potential's cell as it was.", "A label such as Ge1 counts that element's sites, in the structure's order.", "The formation energy is relative to diamond Ge and diamond Si.", "Our list of phases has no other structure of this formula, so none was compared."], "caution": "Some of these results are doubtful; see the notes after them.", "structure": {"cell": {"a": 11.069, "b": 3.915, "c": 15.656, "beta": 90}, "sites": [["Ge", "1a", 0, 0, 0], ["Ge", "1a", 0.0033, 0, 0.4967], ["Ge", "1a", 0.0076, 0, 0.2487], ["Ge", "1a", 0.1261, 0, 0.6267], ["Ge", "1a", 0.1308, 0, 0.8733], ["Ge", "1a", 0.4998, 0, 0.4986], ["Ge", "1a", 0.6266, 0, 0.6267], ["Ge", "1a", 0.6306, 0, 0.3724], ["Ge", "1b", 0.253, 0.5, 0.1226], ["Ge", "1b", 0.2568, 0.5, 0.6262], ["Ge", "1b", 0.3813, 0.5, 0.2502], ["Ge", "1b", 0.3837, 0.5, 0.9964], ["Ge", "1b", 0.7574, 0.5, 0.625], ["Ge", "1b", 0.8768, 0.5, 0.2483], ["Si", "1a", 0.1286, 0, 0.1228], ["Si", "1a", 0.1329, 0, 0.3737], ["Si", "1a", 0.5038, 0, 0.7532], ["Si", "1a", 0.5066, 0, 0.2467], ["Si", "1a", 0.5094, 0, 0.9981], ["Si", "1a", 0.6292, 0, 0.123], ["Si", "1a", 0.6314, 0, 0.8745], ["Si", "1a", 1.0005, 0, 0.7511], ["Si", "1b", 0.2536, 0.5, 0.3751], ["Si", "1b", 0.2565, 0.5, 0.8725], ["Si", "1b", 0.3753, 0.5, 0.4983], ["Si", "1b", 0.3824, 0.5, 0.7516], ["Si", "1b", 0.751, 0.5, 0.1225], ["Si", "1b", 0.7534, 0.5, 0.874], ["Si", "1b", 0.7551, 0.5, 0.3749], ["Si", "1b", 0.8739, 0.5, 0.9989], ["Si", "1b", 0.8781, 0.5, 0.4972], ["Si", "1b", 0.8799, 0.5, 0.7521]], "relaxed_in": "r²SCAN", "before_relaxation": {"source": "a calculated one from the Open Quantum Materials Database", "space_group": "Pm", "cell": {"a": 11.151, "b": 3.941, "c": 15.764, "beta": 90}, "sites": [["Ge", "1a", 0, 0, 0], ["Ge", "1a", 0.0026, 0, 0.4961], ["Ge", "1a", 0.0073, 0, 0.2492], ["Ge", "1a", 0.1261, 0, 0.6261], ["Ge", "1a", 0.1306, 0, 0.8722], ["Ge", "1a", 0.4996, 0, 0.498], ["Ge", "1a", 0.6262, 0, 0.6267], ["Ge", "1a", 0.6309, 0, 0.3718], ["Ge", "1b", 0.252, 0.5, 0.1232], ["Ge", "1b", 0.2577, 0.5, 0.6251], ["Ge", "1b", 0.3812, 0.5, 0.2509], ["Ge", "1b", 0.3829, 0.5, 0.9962], ["Ge", "1b", 0.7578, 0.5, 0.6247], ["Ge", "1b", 0.8757, 0.5, 0.2482], ["Si", "1a", 0.1279, 0, 0.1233], ["Si", "1a", 0.133, 0, 0.3738], ["Si", "1a", 0.5029, 0, 0.753], ["Si", "1a", 0.5067, 0, 0.2463], ["Si", "1a", 0.5091, 0, 0.998], ["Si", "1a", 0.6289, 0, 0.1227], ["Si", "1a", 0.6306, 0, 0.8742], ["Si", "1a", 0.9998, 0, 0.7502], ["Si", "1b", 0.2528, 0.5, 0.3754], ["Si", "1b", 0.2565, 0.5, 0.8715], ["Si", "1b", 0.3755, 0.5, 0.4972], ["Si", "1b", 0.3823, 0.5, 0.7511], ["Si", "1b", 0.7505, 0.5, 0.1219], ["Si", "1b", 0.7527, 0.5, 0.8737], ["Si", "1b", 0.755, 0.5, 0.375], ["Si", "1b", 0.8733, 0.5, 0.9985], ["Si", "1b", 0.8775, 0.5, 0.4966], ["Si", "1b", 0.8799, 0.5, 0.752]]}}, "values": {"formation_energy_eV_per_atom": 0.009, "energy_above_hull_meV_per_atom": 9, "cohesive_energy_eV_per_atom": 4.31, "band_gap_eV": 0.66, "gap_is_direct": false, "least_direct_gap_eV": 0.83, "density_g_per_cm3": 3.73, "volume_Å3_per_atom": 21.2, "magnetic_order": "none", "dimensions_of_bonding": 3, "is_polar": true, "nearest_neighbours_Å": {"Si–Si": 2.35, "Ge–Si": 2.38}, "neighbours": {"Ge1, Ge2, Ge5, Ge8, Ge11 and Ge12": "3 Si at 2.39 to 2.41 Å and 1 Ge at 2.45 to 2.46 Å", "Ge3, Ge6, Ge9, Ge10, Ge13 and Ge14": "2 Si at 2.38 to 2.41 Å and 2 Ge at 2.43 to 2.45 Å", "Ge4 and Ge7": "1 Si at 2.39 to 2.40 Å and 3 Ge at 2.43 to 2.45 Å", "Si1": "4 Ge (1 at 2.38 and 3 at 2.39 Å) [tetrahedron]", "Si2, Si5, Si8 and Si16": "2 Si at 2.36 to 2.37 Å and 2 Ge at 2.39 to 2.40 Å", "Si3, Si9, Si12, Si13 and Si18": "3 Si at 2.35 to 2.38 Å and 1 Ge at 2.40 to 2.41 Å", "Si4, Si10, Si11, Si15 and Si17": "1 Si at 2.35 to 2.36 Å and 3 Ge at 2.39 to 2.41 Å", "Si6, Si7 and Si14": "4 Si at 2.36 to 2.38 Å [tetrahedron]"}, "lowest_mixture_of_other_formulas": [{"formula": "Si", "share_of_atoms": 0.562}, {"formula": "Ge", "share_of_atoms": 0.438}], "energy_above_that_mixture_meV_per_atom": 9}, "notes_on_the_results": {"notes": ["With a gap as narrow as this crystal's, r²SCAN can put the wrong valley lowest, as it does in Ge.", "No moments survive from a start with parallel spins.", "The band gap is indirect, from Γ to a point near k = (0, 0.4, 0.5). The least direct gap lies at a point near k = (0.08, 0, 0). Here k is in the reciprocal axes of the conventional cell.", "At its size, the gap in r²SCAN is typically 20 to 40% too narrow, by our tests, and can be under half the real one."]}, "run_times": {"relaxation_and_ground_state": ["The learned potential PET-MAD, first guess at the structure, which DFT may not use (32 atoms): 15 s on 4 vCPUs (AMD EPYC).", "r²SCAN single point, 2 runs (32 atoms): 20 s (12 k-points, spin-polarised) and 24 s (60 k-points) on 16 vCPUs (AMD EPYC).", "r²SCAN relaxation (32 atoms, 36 k-points, 4 steps): 25 s on 16 vCPUs (AMD EPYC).", "r²SCAN single point with band energies, 4 runs (32 atoms, 36 k-points): from 22 s (bands at 13 k-points) to 66 s (bands at 86 k-points) on 16 vCPUs (AMD EPYC), summing to 2.7 min.", "Together these used 62 vCPU-minutes."]}}